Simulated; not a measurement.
{"formula": "SrNb2O6", "space_group": "P2_1/c", "property": "effective masses", "method": {"name": "r²SCAN without spin–orbit coupling or phonons, as the bare bands' conductivity masses, averaged over each edge's carriers at 300 K", "program": "The DFT code and BoltzTraP2 26.3.1"}, "notes": ["A carrier's mass is the harmonic mean over directions.", "The distance to the next band is the least at one k-point, among the states within 0.1 eV of the edge.", "The remaining notes are on the crystal's structure and ground state.", "In a wide-gap oxide of Ti, V, Nb, Ta, Mo or W, the gap in r²SCAN is typically 0 to 15% below the measured edge of absorption, by our tests."], "caution": "Some of these results are doubtful; see the notes after them.", "structure": {"cell": {"a": 7.717, "b": 5.601, "c": 11.046, "beta": 90.32}, "sites": [["Sr", "4e", 0.2499, 0.0352, 0.0391], ["Nb", "4e", 0.0122, 0.5258, 0.144], ["Nb", "4e", 0.4764, 0.0336, 0.3573], ["O", "4e", 0.0336, 0.7187, 0.9743], ["O", "4e", 0.0483, 0.6373, 0.712], ["O", "4e", 0.2486, 0.1408, 0.3711], ["O", "4e", 0.2508, 0.0328, 0.6462], ["O", "4e", 0.4491, 0.6421, 0.7129], ["O", "4e", 0.4668, 0.7195, 0.9743]], "relaxed_in": "r²SCAN", "starting_structure": "a measured one from the Crystallography Open Database"}, "values": {"electron_mass_mₑ": 2.1, "electron_masses_by_direction_mₑ": {"at 6° from the normal to the bc plane": 1.2, "at 6° from c": 2.2, "along b": 6.8}, "electron_density_of_states_mass_mₑ": 2.9, "effective_density_of_conduction_states_at_300_K_per_cm3": 1.3e+20, "conduction_bottom_at": "Γ", "distance_to_the_next_conduction_band_eV": 0.05, "hole_mass_mₑ": 7.9, "hole_masses_by_direction_mₑ": {"at 7° from the normal to the bc plane": 4.5, "at 7° from c": 10, "along b": 16}, "hole_density_of_states_mass_mₑ": 9.6, "effective_density_of_valence_states_at_300_K_per_cm3": 7.5e+20, "valence_top_at": "Γ", "distance_to_the_next_valence_band_eV": 0.0}, "ground_state": {"method": "r²SCAN", "program": "dft", "energy_above_hull_meV_per_atom": 0, "magnetic_order": "none"}, "notes_on_the_results": {"on_the_method": {"known_error": "We have no test on bands as narrow as its holes', whose masses depend strongly on the functional, and whose real carriers often hop as small polarons, while in our tests the electrons' masses of 12 semiconductors were 8% off HSE06's."}}, "run_times": {"this_property": ["r²SCAN single point with band energies, 6 runs (36 atoms, 24 k-points): from 32 s (bands at 35 k-points) to 1.9 min (bands at 320 k-points) on 16 vCPUs, summing to 8.2 min.", "r²SCAN single point with band energies (36 atoms, 24 k-points, bands at 1 k-point): 35 s on 4 vCPUs (Intel Xeon).", "BoltzTraP2, band interpolation and Boltzmann transport (36 atoms, 16 bands, 630 irreducible k-points): 17 s on 4 vCPUs (Intel Xeon).", "Together these used 2.2 vCPU-hours."]}}